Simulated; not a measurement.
{"formula": "Ag", "space_group": "Fm-3m", "property": "the elastic constants, and the bulk, shear and Young's moduli, in HSE06+D3", "method": {"name": "small strains in HSE06, starting from the crystal as relaxed in HSE06+D3", "program": "dft", "run_in": "HSE06+D3", "as_run": ["The DFT code strained the relaxed crystal in HSE06+D3. Its stresses are corrected for a coarse k-mesh by runs of r²SCAN+rVV10. r²SCAN has next to no gap there, so that correction is rough."], "in_general": "The crystal is relaxed in HSE06, with D3 dispersion if its ground state is in HSE06+D3 or has layers, chains or molecules, and strained slightly along each independent direction, in its magnetic order. Each cell's atoms are relaxed on a coarse k-mesh, and r²SCAN's change of stress on a fine one corrects for that, except in magnetic, correlated or nearly gapless insulators. The moduli are Hill's means at 0 K. The DFT code relaxes the crystal and each strained cell's atoms, and gives the stresses. Our own scripts combine them and fit the constants."}, "caution": "Some of these results are doubtful; see the notes after them.", "structure": {"cell": {"a": 4.04}, "sites": [["Ag", "4a", 0, 0, 0]], "relaxed_in": "HSE06+D3", "starting_structure": "a measured one from the Crystallography Open Database"}, "values": {"bulk_modulus_in_HSE06+D3_in_GPa": 116, "shear_modulus_in_HSE06+D3_in_GPa": 38, "Young's_modulus_in_HSE06+D3_in_GPa": 102}, "notes_on_the_results": {"notes": ["The DFT code strained the relaxed crystal in HSE06+D3. Its stresses are corrected for a coarse k-mesh by runs of r²SCAN+rVV10. r²SCAN has next to no gap there, so that correction is rough.", "Elastic constants in GPa (atoms relaxed under strains of about 2%): C₁₁ = 141, C₁₂ = 104, C₄₄ = 61.3.", "A polycrystal, by Hill's mean: bulk modulus 116 GPa, shear modulus 37.9 GPa, Young's modulus 102 GPa, Poisson's ratio 0.35. The crystal is so anisotropic that the mean is only a rough guide, since Reuss's and Voigt's bounds put the shear modulus between 31.6 and 44.1 GPa.", "With 4,096 k-points on the coarse mesh in place of 2,744, the bulk and shear moduli are 116 and 39.7 GPa, and single strains' stiffnesses move by up to 11%.", "Held at the hybrid's lattice and not its own, and with its atoms relaxed, r²SCAN+rVV10 gives a bulk modulus of 132 GPa and a shear modulus of 36.9 GPa."], "on_the_method": {"caveats": ["With 4,096 k-points on the coarse mesh in place of 2,744, the bulk and shear moduli are 116 and 39.7 GPa, and single strains' stiffnesses move by up to 11%."]}}, "run_times": {"this_calculation": ["r²SCAN+rVV10 relaxation in a fixed cell for the elastic constants (1 atom, 29×29×29 k-mesh, 1 step): 13 s on 4 vCPUs (AMD EPYC).", "r²SCAN+rVV10 relaxation in a fixed cell for the elastic constants, 2 runs (1 atom, 29×29×29 k-mesh, 1 step): 7 to 15 s each on 16 vCPUs (AMD EPYC).", "HSE06+D3 relaxation in a fixed cell for the elastic constants, 2 runs (1 atom, 14×14×14 k-mesh, 1 step): 33 to 46 s each on 16 vCPUs (AMD EPYC).", "r²SCAN+rVV10 single point for the elastic constants, 6 runs (1 atom): from 3 s (14×14×14 k-mesh) to 22 s (29×29×29 k-mesh) on 4 vCPUs (AMD EPYC), summing to 56 s.", "HSE06+D3 single point for the elastic constants, 2 runs (1 atom, 16×16×16 k-mesh): 60 to 75 s each on 16 vCPUs (AMD EPYC).", "Together these used 68 vCPU-minutes."]}}